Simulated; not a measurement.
{"formula": "ScSbSe3", "space_group": "P2_1/m", "property": "point defect", "of": {"defect": "Sb on Se's site", "site": ["Se", "2e", 0.397, 0.25, 0.1587]}, "method": {"name": "HSE06 supercell at one k-point, with the atoms held where r²SCAN+rVV10 left them after a search in PBEsol, and corrected for its size", "program": "VASP 6.6.1, with our DFT code for the band gap and the permittivities, and pydefect 0.10.1 for the correction", "known_error": "This sort of defect wasn't checked systematically, but donors' levels deeper than 0.1 eV were 0.3 eV from measured ones on average, and anion vacancies' 0.5 eV."}, "notes": ["Only the nearest neighbours are listed, so longer bonds may be left out.", "A shallow level's depth isn't the hybrid's own, since the model takes its mass and permittivity from the study in r²SCAN.", "The remaining notes are on the crystal's structure and ground state.", "Without spin–orbit coupling, a narrow gap in r²SCAN+rVV10 of a compound of Sb, Te, Hg or Tl can be too wide as well as too narrow."], "values": {"host_band_gap_eV": 1.13, "stable_charges": [0, -1], "transition_levels": [{"charges": "0/-1", "above_valence_band_eV": 0.03, "below_conduction_band_eV": 1.1, "kind": "shallow acceptor"}]}, "structure": {"cell": {"a": 7.007, "b": 3.888, "c": 9.657, "beta": 89.94}, "sites": [["Sc", "2e", 0.0688, 0.25, 0.326], ["Sb", "2e", 0.4195, 0.25, 0.7017], ["Se", "2e", 0.0876, 0.25, 0.8323], ["Se", "2e", 0.397, 0.25, 0.1587], ["Se", "2e", 0.7772, 0.25, 0.5095]], "relaxed_in": "r²SCAN+rVV10", "starting_structure": "a calculated one from the Alexandria database"}, "ground_state": {"method": "r²SCAN+rVV10", "program": "our DFT code", "energy_above_hull_meV_per_atom": 27, "magnetic_order": "none"}, "notes_on_the_results": {"notes": ["Charges from +1 to −1 were calculated, in a supercell of 50 atoms whose images lie 10.5 Å apart. There, at one mean-value k-point, away from Γ, VASP relaxed ten defect structures with PBEsol, and then, with r²SCAN+rVV10, the best at each charge that the defect held. A relaxation stops, often at its first step in the second functional, once it is predicted to gain under 4 meV more in the first or 8 meV in the second, and that gain is counted. One that runs out of steps may have up to 50 meV left. The size correction (after Kumagai and Oba) uses a static permittivity of 8 to 26 by axis. Of three sites it is on the one that is lowest at a charge of −1, by 0.48 and 0.61 eV in PBEsol. Its other charges were started only there, and on another site its levels may differ.", "VASP then ran HSE06 on two of the defect's structures and on the perfect cell, with the atoms held. Those are the states that were stable in r²SCAN or might become so, and the hybrid hasn't tested any other charge. The valence-band top is the perfect cell's highest level, moved by r²SCAN's step from its k-point to the true top, and the gap of 1.1 eV is HSE06's by our DFT code. These values leave out spin–orbit coupling, which narrows the ground state's gap by 0.04 eV.", "As the Fermi level rises through the gap, the defect's charge goes from 0 to −1. (0/−1) is shallow: no deeper state of its hole was found, and a hydrogen-like model with a calculated band mass of 0.59 free-electron masses binds it by roughly 0.028 eV. No positive state was found to be stable in the gap.", "Counting from the valence-band top, the study from r²SCAN+rVV10's energies, in the same gap, has (0/−1) shallow, about 0.028 eV from the valence-band top by a hydrogen-like model.", "At a charge of −1, it has 2 Sb at 2.81 Å and 1 Sc at 2.96 Å, where Se had 2 Sb at 2.69 Å and 1 Sc at 2.81 Å, and lies 0.3 Å off the site."]}, "run_times": {"this_property": ["Our DFT code, r²SCAN single point, 2 runs (10 atoms): 7 s (36 k-points) and 13 s (144 k-points) on 4 vCPUs (AMD EPYC).", "Our DFT code, r²SCAN single point with band energies (10 atoms, 96 k-points, bands at 139 k-points): 12 s on 16 vCPUs (AMD EPYC).", "Our DFT code, r²SCAN single point with band energies, 2 runs (10 atoms): 13 s (72 k-points, bands at 4 k-points) and 18 s (96 k-points, bands at 40 k-points) on 4 vCPUs (AMD EPYC).", "Our DFT code, HSE06 single point with band energies (10 atoms, 72 k-points, bands at 2 k-points): 2.9 min on 16 vCPUs (AMD EPYC).", "Our DFT code, r²SCAN DFPT Γ-point phonons, permittivity and Born charges with their ground state (10 atoms, 96 k-points, further k-points of its own for the field's response): 82 s on 16 vCPUs (AMD EPYC).", "pydefect, finite-size charge corrections, 10 runs: 2 to 3 s each on 4 vCPUs, summing to 23 s.", "Its runs, timed or not, include those on the perfect crystal, and the semilocal search for the defect's structures."]}}